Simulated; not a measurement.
{"formula": "Y2Co2NiB6", "space_group": "Cmmm", "property": "plasma frequency and Fermi velocity", "method": {"name": "r²SCAN", "program": "The DFT code and BoltzTraP2 26.3.1", "known_error": "In our tests on 28 metals, its plasma frequencies missed the measured ones by 13% in the median and were mostly too high, most of all in the magnets Fe and FeSn, at 1.7 and 2.6 times the measured."}, "notes": ["BoltzTraP2 interpolated the bands from 300 irreducible k-points. The sums over the Fermi surface are at 300 K, without spin–orbit coupling. The plasma frequency is Drude's, unscreened. All electrons are taken to have one mean free path λ, which isn't calculated. Correlations that make electrons heavier are left out.", "The remaining notes are on the crystal's structure and ground state.", "r²SCAN puts the magnetic metals Cr, Fe and Co too low in energy beside many of their compounds, so one that has been made can seem unstable, most of all where that element is among its competing phases."], "structure": {"cell": {"a": 7.673, "b": 8.591, "c": 3.462}, "sites": [["Y", "4i", 0, 0.2218, 0], ["Co", "4g", 0.2779, 0, 0], ["Ni", "2c", 0.5, 0, 0.5], ["B", "4h", 0.113, 0, 0.5], ["B", "8q", 0.2327, 0.353, 0.5]], "relaxed_in": "r²SCAN", "starting_structure": "a calculated one, made by putting other elements into a structure from the Materials Project or the Crystallography Open Database and relaxing it with the learned potential PET-OMat"}, "values": {"plasma_frequency_eV": 3.24, "rms_fermi_velocity_1e5_m_per_s": 3.55, "resistivity_times_mean_free_path_1e-16_ohm_m2": 17.6, "lowest_plasma_frequency_eV": 2.82, "highest_plasma_frequency_eV": 3.64, "resistivity_times_mean_free_path_along_best_axis_1e-16_ohm_m2": 13.7, "resistivity_times_mean_free_path_along_worst_axis_1e-16_ohm_m2": 22.0}, "ground_state": {"method": "r²SCAN", "program": "dft", "energy_above_hull_meV_per_atom": 25, "magnetic_order": "none"}, "notes_on_the_results": {"notes": ["The plasma frequency is 3.64 eV along c, 3.20 along b and 2.82 along a, with a root mean square of 3.24. On their own k-mesh, these sums have 0.33 states per eV and atom at the Fermi level.", "The resistivity times λ is 13.7 × 10⁻¹⁶ Ω m² along c, 19.1 along b and 22.0 along a, with a harmonic mean of 17.6."]}, "run_times": {"this_property": ["r²SCAN single point with band energies, 3 runs (11 atoms, 400 k-points): from 7 s (bands at 118 k-points) to 12 s (bands at 320 k-points) on 16 vCPUs (AMD EPYC), summing to 28 s.", "BoltzTraP2, band interpolation and Boltzmann transport, 2 runs (11 atoms): 5 s (5 bands, 118 irreducible k-points) and 5 s (6 bands, 300 irreducible k-points) on 4 vCPUs (AMD EPYC).", "Together these used 8.1 vCPU-minutes."]}}